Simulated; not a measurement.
{"formula": "NaCa2MnBr8", "space_group": "P2/m", "property": "effective masses", "method": {"name": "r²SCAN+U+rVV10 without spin–orbit coupling or phonons, as the bare bands' conductivity masses, averaged over each edge's carriers at 300 K", "program": "The DFT code and BoltzTraP2 26.3.1"}, "notes": ["A carrier's mass is the harmonic mean over directions.", "The distance to the next band is the least at one k-point, among the states within 0.1 eV of the edge.", "The moments are held in their order, which a real crystal may have lost at 300 K. Another order, even of nearly the same energy, can halve or double a heavy mass.", "Values are capped at 50 mₑ. A heavier mass is only rough, and the interpolation's noise can make it far too light.", "These masses can depend strongly on the U, and with the same U two codes differed by a quarter in one of our tests. Real carriers in such a crystal may hop as small polarons, which are left out.", "The remaining notes are on the crystal's structure and ground state.", "In our tests on five chlorides and bromides, the gap in r²SCAN with a U was up to 1.5 eV too narrow.", "r²SCAN+U+rVV10 can choose the wrong magnetic order, or give one to a crystal that really has none."], "caution": "Some of these results are doubtful; see the notes after them.", "structure": {"cell": {"a": 6.29, "b": 8.291, "c": 6.89, "beta": 91.66}, "sites": [["Na", "1a", 0, 0, 0], ["Ca", "2l", 0.5, 0.2563, 0.5], ["Mn", "1b", 0, 0.5, 0], ["Br", "2m", 0.2724, 0, 0.6711], ["Br", "2n", 0.2395, 0.5, 0.6631], ["Br", "4o", 0.236, 0.2835, 0.1387]], "relaxed_in": "r²SCAN+U+rVV10 (U = 1.7 eV on Mn)", "starting_structure": "a calculated one from the Alexandria database"}, "values": {"electron_mass_mₑ": 27, "electron_masses_by_direction_mₑ": {"along b": 13, "at 2° from the normal to the bc plane": 33, "at 2° from c": "over 50"}, "electron_density_of_states_mass_mₑ": 13, "effective_density_of_conduction_states_at_300_K_per_cm3": 1.1e+21, "distance_to_the_next_conduction_band_of_its_spin_eV": 2.84, "hole_mass_mₑ": 2.7, "hole_masses_by_direction_mₑ": {"at 16° from [101]": 1.1, "at 11° from [10−1]": 7.2, "along b": 20}, "hole_density_of_states_mass_mₑ": 3.3, "effective_density_of_valence_states_at_300_K_per_cm3": 1.5e+20, "distance_to_the_next_valence_band_of_its_spin_eV": 0.01}, "ground_state": {"method": "r²SCAN+U+rVV10", "program": "dft", "energy_above_hull_meV_per_atom": 71, "magnetic_order": "antiferromagnetic", "kind_of_order_is_decided_in_this_method": false}, "notes_on_the_results": {"notes": ["Electrons: 12.9 mₑ along b, 33.4 at 2° from the normal to the bc plane and 300 at 2° from c, with a harmonic mean of 27.1. Their density-of-states mass, with all bands and valleys, is 12.7 mₑ. At the edge's own wavevector, the next band of its spin lies 2.99 eV higher. Among the states within 0.1 eV of the edge, that vertical distance falls to about 2.84 eV.", "The gap of these bands, 0.43 eV, is well under HSE06's, 1.17, so their edges may be other states than the real ones, or have other shapes.", "The real crystal may be a metal, without these band edges.", "The magnetic cell is twice as large as the crystal's primitive cell. That folds the bands, so the next band can be the same one, brought from another wavevector.", "The remaining notes are on the crystal's structure and ground state.", "The magnetic order is undecided, since the lowest states are too close to rank with confidence.", "The gap depends on the order: in r²SCAN+U+rVV10 and on the same k-points, another state, with a net moment of 4.0 μB per formula unit, has a gap that is 0.10 eV narrower."], "on_the_method": {"known_error": "We have no test on magnets or on bands as narrow as its electrons', whose masses depend strongly on the functional and the U, and whose real carriers often hop as small polarons."}}, "run_times": {"this_property": ["r²SCAN+U+rVV10 single point with band energies, 7 runs (24 atoms, 60 k-points, spin-polarised): from 16 s (bands at 5 k-points) to 2.9 min (bands at 320 k-points) on 16 vCPUs, summing to 11 min.", "BoltzTraP2, band interpolation and Boltzmann transport (24 atoms, 18 bands, 423 irreducible k-points): 24 s on 4 vCPUs (AMD EPYC).", "Together these used 2.8 vCPU-hours."]}}